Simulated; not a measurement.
{"property": "capture of carriers at a defect's level", "host": "wurtzite GaN", "formula": "GaN", "space_group": "P6_3mc", "defect": "Sc on a site of Ga next to a vacancy of Ga", "symbol": "Sc_Ga–v_Ga", "level": "(0/-1)", "series": ["Capture at the levels of Sc_Ga–v_Ga in wurtzite GaN", "Capture at the (0/-1) level of Sc_Ga in wurtzite GaN, alone and with a neighbouring defect", "Capture at the (0/-1) level of v_Ga in wurtzite GaN, alone and with a neighbouring defect"], "method": "Every value is calculated by DFT, and not measured, in our plane-wave PAW DFT code. Each is under its method's name: the screened hybrid HSE06; DD-r²SCAN, which is r²SCAN with a share of 1/ε∞ = 0.184 of unscreened exact exchange; the middle-range hybrid HISS; or plain r²SCAN, whose gap is too narrow. The cell has 156 sites, on r²SCAN's lattice, with one mean-value k-point and smooth cutoffs centred on 480 eV (HSE06 and HISS) and 510 eV (DD-r²SCAN and r²SCAN). Each charge's start came from a search of many sites, shapes and spins in r²SCAN and HSE06, on an earlier build. HSE06 relaxed those starts. To find two states that a downhill path joins, one charge's structure is then given the other charge and relaxed. Each method relaxed both states at those spins, and followed each along the line through the minima, with closed shells kept unpolarised. Lower electronic states were searched for at both minima's structures, and not at the other points. The points take a looser SCF tolerance than the default, which moved a test's energy by under 0.2 meV. Where the carrier leaves its orbital on the defect, the difference of the two curves is extended as a straight line. Levels have Kumagai and Oba's correction (Phys. Rev. B 89, 195205), and count from that method's own band edges. The ions beyond the cell are added, as a second vibration that a point charge displaces, to the relaxation energies, Huang–Rhys factors, light, barriers and cross-sections. Cross-sections follow Alkauskas, Yan and Van de Walle (Phys. Rev. B 90, 075202), on each method's anharmonic curves. All take HSE06's electron–phonon coupling with the bands within 26 meV of the edge, uncorrected for the cell's charge, and a point charge's Sommerfeld factor at HSE06's harmonic mean mass. That analysis is by our own code. There is no spin–orbit coupling, dispersion term, vibrational entropy or narrowing of the gap by vibrations.", "lab_check": {"result": "This kind missed most of the marks that were set before it was compared with measurements. Only its levels passed. The figures are HSE06's, mostly for Si, Ge and GaN, and no gate oxide or silicon nitride was checked.", "levels": "Passed in HSE06 and DD-r²SCAN, and missed in the other two. 55 of 57 were found, and missed by 0.13 eV on average (10% of the gap), and by up to 0.67. DD-r²SCAN's missed by 0.13, HISS's by 0.18 and r²SCAN's by 0.28. Differences within a host missed by 0.14 eV, which is 90% of their mean size, though those over 0.2 eV had the right sign in 93% of pairs. The only three in oxides (Ga₂O₃ and ZnO) were all about 0.4 eV too shallow (34 to 71% of their depth). HSE06's gaps of GaN and AlN are 8% too narrow, and the other hybrids' 5 to 16% too wide. Oxides' gaps may be further off.", "relaxation_energies": "Missed. 20 were too large by 0.17 eV on average (53% of the measured mean), as an offset and not a factor, and the other hybrids' were larger still. In GaN about 0.07 eV of that comes from how the measured ones are defined. Changes within a host were good to 28%, and those over 0.1 eV had the right sign in 96% of pairs. Ten phonon energies were 37% too low, largely as they leave out the ions beyond the cell.", "light": "Missed. All 16 energies were too low, by 0.45 eV on average (17%; DD-r²SCAN's missed by 12% and HISS's by 11%) and by up to 1.3 in ZnO, though changes over 0.2 eV within a host all had the right sign. Ten widths in GaN were within 11% on average, but their order was unreliable.", "cross_sections": "Missed badly. 30 of 44 got a value. The 16 that release under three times their relaxation energy were off by a median factor of 10, and by up to 10⁵. The other 14 were off by a median factor of about 6,000, and by up to 10¹⁰ or more, nearly all too low, as were all 7 at attractive centres.", "barriers": "Missed. The cross-sections' own had a value for only 11, which missed by 0.02 eV on average, or as much as their size. Of the 16 classical barriers on the curves, 8 were under 0.1 eV, and the rest were 0.12 to 2.3 eV. So a high barrier or a small cross-section here doesn't show that the real capture is slow."}, "known_error": "A random sample, of 69 levels of 25 defects, was repeated in HSE06 in a cell about twice as large, at one k-point. In gaps over 2 eV the levels moved by 0.3% of the gap on average, the relaxation energies by 1.5% of their mean and the barriers by 5% of theirs. In narrower gaps those were 1.3%, 7% and 27%, the last mostly in a few cases. Cross-sections typically moved under twofold, but at worst by over 10⁵ (in Ge). By the later, fuller set of those repeats, about one in nine distances between the minima, and one in seven Huang–Rhys factors, moved by 10% or more. Searching 26 crossings in all coordinates changed their barriers by about 20% of their mean, and lowered 5 by over 0.1 eV. In a small cell, VASP's HSE06 repeated 172 sums of the two relaxation energies to 0.3% of their mean in the wider gaps, and to 0.5% in the narrower. In one more it ended in another electronic state, and was 55% higher. A barrier that rests on an extended curve is rough. Searching 61 defects again, with three times the random moves, found a lower state at 7 of their 183 stable charges (4%).", "definitions": "Q is the mass-weighted distance along the straight line from the higher charge's minimum (x = 0) to the lower's (x = 1). A charge's relaxation energy is its energy at the other's structure above its own minimum. Its phonon energy is from the cell's curvature along Q about that minimum, and its Huang–Rhys factor counts the phonons in its relaxation. A barrier on the curves is the least classical energy at which the two states meet, with the carrier at its band's edge. Tunnelling or a crossing off the line can make a real activation energy far lower, and a repulsive centre's field adds to it. Marcus's is (released − λ)²/4λ, for the mean relaxation energy λ, where the two are within twofold. A capture is inverted if it releases more than the final charge's relaxation energy. Light's energies are vertical ones, between the level and that band's edge. They're given where they lie in the gap and both charges keep the carrier on the defect, and don't show that it glows. A width is at half height, for a Gaussian. It takes one vibration along the line for all those in the cell, and so is narrower than they would give wherever soft and stiff ones both take part. A cross-section is for direct capture by many phonons alone, into one final structure, and is the coefficient over √(3kT/m), with the density-of-states mass. It leaves out capture through excited or hydrogen-like states, other vibrations, Auger capture and light, so a real one can be far larger. The carrier is taken to be in its band, though many oxides trap holes by themselves. A host's atom between the sites, with an empty site beside it, has sometimes just swung aside by about 1 Å, with its bonds whole. A small v is a vacancy.", "notes_with_values_in_HSE06_unless_they_name_another_method": ["Some of these results are doubtful; see the notes after them."], "band_gap_eV": {"HSE06": 3.21, "DD-r²SCAN": 3.69, "HISS": 4.06, "r²SCAN": 2.36}, "level_above_valence_band_eV": {"HSE06": 1.32, "DD-r²SCAN": 1.61, "HISS": 1.75, "r²SCAN": 0.85}, "distance_between_the_minima_u½Å": {"HSE06": 1.88, "DD-r²SCAN": 1.95, "HISS": 2.03, "r²SCAN": 1.56}, "longest_move_of_an_atom_Å": {"HSE06": 0.13, "DD-r²SCAN": 0.13, "HISS": 0.13, "r²SCAN": 0.1}, "part_of_each_relaxation_energy_from_ions_beyond_the_cell_eV": 0.14, "states": [{"charge": 0, "net_spin_μB": 3, "structure_in_HSE06": "One Sc lies on a 4-fold site of Ga, with 4 N at 1.99 to 2.10 Å. A 4-fold site of Ga is empty, 3.07 Å from the Sc.", "relaxation_energy_eV": {"HSE06": 0.51, "DD-r²SCAN": 0.57, "HISS": 0.71, "r²SCAN": 0.39}, "phonon_energy_meV": {"HSE06": 32, "DD-r²SCAN": 33, "HISS": 35, "r²SCAN": 30}, "Huang_Rhys_factor": {"HSE06": 13.0, "DD-r²SCAN": 15.0, "HISS": 18.0, "r²SCAN": 9.8}}, {"charge": -1, "net_spin_μB": 2, "structure_in_HSE06": "One Sc lies on a 4-fold site of Ga, with 4 N at 1.96 to 2.16 Å. A 4-fold site of Ga is empty, 2.97 Å from the Sc.", "relaxation_energy_eV": {"HSE06": 0.54, "DD-r²SCAN": 0.62, "HISS": 0.75, "r²SCAN": 0.4}, "phonon_energy_meV": {"HSE06": 34, "DD-r²SCAN": 34, "HISS": 36, "r²SCAN": 33}, "Huang_Rhys_factor": {"HSE06": 13.0, "DD-r²SCAN": 16.0, "HISS": 18.0, "r²SCAN": 9.4}}], "electron_capture": {"reaction": "Sc_Ga–v_Ga(0) + e⁻ → Sc_Ga–v_Ga(-1)", "centre": "neutral", "energy_released_eV": {"HSE06": 1.89, "DD-r²SCAN": 2.08, "HISS": 2.31, "r²SCAN": 1.51}, "barrier_rests_on_an_extended_curve_in": "DD-r²SCAN, HISS and r²SCAN", "barrier_on_the_curves_eV": {"HSE06": "not found, as the level stops moving"}, "Marcus's_barrier_eV": {"HSE06": 0.88, "DD-r²SCAN": 0.92, "HISS": 0.85, "r²SCAN": 0.79}, "emitted_light_eV": {"HSE06": 1.35, "DD-r²SCAN": 1.46, "HISS": 1.56, "r²SCAN": 1.11}, "its_width_at_0_K_eV": {"HSE06": 0.32, "DD-r²SCAN": 0.37, "HISS": 0.43, "r²SCAN": 0.32}, "absorbed_light_that_frees_the_carrier_eV": {"HSE06": 2.4, "DD-r²SCAN": 2.66, "HISS": 3.02, "r²SCAN": 1.91}, "direct_multiphonon_cross_section_at_300_K_cm²": {"DD-r²SCAN": "under 1e-24", "HISS": "under 1e-24", "r²SCAN": 5.4e-24}, "in_HSE06": {"coupling_eV_per_u½Å": 0.0014, "coupling_taken_at": "Sc_Ga–v_Ga(-1)", "Sommerfeld_factor_at_300_K": 1.0}}, "hole_capture": {"reaction": "Sc_Ga–v_Ga(-1) + h⁺ → Sc_Ga–v_Ga(0)", "centre": "attractive", "energy_released_eV": {"HSE06": 1.32, "DD-r²SCAN": 1.61, "HISS": 1.75, "r²SCAN": 0.85}, "barrier_rests_on_an_extended_curve_in": "HSE06, DD-r²SCAN, HISS and r²SCAN", "barrier_on_the_curves_eV": {"DD-r²SCAN": "0.8 to 1.3, by where the extension begins"}, "Marcus's_barrier_eV": {"HSE06": 0.3, "DD-r²SCAN": 0.42, "HISS": 0.35, "r²SCAN": 0.13}, "emitted_light_eV": {"HSE06": 0.81, "DD-r²SCAN": 1.03, "HISS": 1.03, "r²SCAN": 0.46}, "its_width_at_0_K_eV": {"HSE06": 0.33, "DD-r²SCAN": 0.34, "HISS": 0.4, "r²SCAN": 0.33}, "absorbed_light_that_frees_the_carrier_eV": {"HSE06": 1.86, "DD-r²SCAN": 2.23, "HISS": 2.5, "r²SCAN": 1.25}, "doubts_on_the_cross_section": "An attractive centre often captures much faster through its hydrogen-like states.", "direct_multiphonon_cross_section_at_300_K_cm²": {"HSE06": 4.9e-18, "HISS": 3.4e-18, "r²SCAN": 1.3e-15}, "its_range_among_the_hybrids_in_decades": 0.2, "in_HSE06": {"coupling_eV_per_u½Å": 0.015, "coupling_taken_at": "Sc_Ga–v_Ga(0)", "Sommerfeld_factor_at_300_K": 12.0, "coefficient_at_300_K_cm³_per_s": 5e-11, "cross_section_cm²": {"150 K": 5.2e-18, "450 K": 7.5e-18}, "its_activation_energy_near_300_K_eV": 0.01}}, "agreement_between_methods": {"the_level_lies": {"in the gap's lower half": "HSE06, DD-r²SCAN, HISS and r²SCAN"}, "the_lower_barrier_on_the_curves_is": {"the hole's": "HISS and r²SCAN"}, "the_electron's_capture_is": {"inverted": "HSE06, DD-r²SCAN, HISS and r²SCAN"}, "the_hole's_capture_is": {"inverted": "HSE06, DD-r²SCAN, HISS and r²SCAN"}, "range_of_λ_among_the_hybrids_as_percent_of_its_mean": 33}, "atoms_in_HSE06": {"orbital_that_takes_the_carrier": "By Löwdin's projections at x = 0.5 and one k-point, which can make like atoms differ, it has 56% on N7 (mostly p) and 18% on N1 (mostly p), and 3% on the half of the atoms that is furthest from the defect.", "bonds_and_near_distances_that_change_most_Å_from_0_to_-1": ["N7–N5 3.610 → 3.531", "N7–N6 3.617 → 3.538", "Ga3–N7 1.950 → 1.880", "N7–Ga1 1.942 → 1.877", "Ga2–N7 1.941 → 1.877", "N4–Sc1 2.105 → 2.160", "N1–N6 3.357 → 3.409", "Ga3–N8 1.932 → 1.974", "Ga3–N9 1.942 → 1.974"], "shortest_distances_between_a_vacancy's_neighbours_Å": ["N–N 3.35 → 3.40 (3.18 in the perfect crystal)", "N–N 3.36 → 3.41 (3.18 in the perfect crystal)", "N–N 3.46 → 3.41 (3.18 in the perfect crystal)", "N–N 3.61 → 3.53 (3.18 in the perfect crystal)", "N–N 3.62 → 3.54 (3.18 in the perfect crystal)", "N–N 3.59 → 3.62 (3.18 in the perfect crystal)"], "columns": "atom | place at x = 0, in Å from the defect's middle | move to x = 1, in Å | moments at x = 0 and 1, in μB | Bader charges likewise", "nearest_atoms": ["Sc1 | 0.78 -0.45 1.24 | -0.03 0.02 -0.09 | 0.01 0.01 | 1.94 1.95", "N1 | -0.88 0.51 0.73 | -0.04 0.02 0.06 | 0.22 0.07 | -1.60 -1.68", "N2 | 0.81 -2.44 0.68 | 0.00 -0.01 -0.01 | 0.00 0.00 | -1.74 -1.75", "N3 | 2.52 0.52 0.68 | 0.01 0.01 -0.01 | 0.00 0.00 | -1.74 -1.75", "N4 | 0.81 -0.47 3.35 | 0.00 0.00 -0.04 | 0.00 0.00 | -1.74 -1.74", "N5 | -0.78 2.52 -1.95 | 0.00 0.02 -0.01 | 0.72 0.75 | -1.24 -1.22", "N6 | -2.58 -0.58 -1.95 | -0.02 -0.01 -0.01 | 0.72 0.74 | -1.24 -1.22", "N7 | 1.04 -0.60 -1.92 | -0.10 0.06 0.06 | 0.73 0.04 | -1.25 -1.67", "Ga1 | 0.81 -2.40 -1.24 | 0.02 0.08 -0.04 | 0.02 0.00 | 1.69 1.68", "Ga2 | 2.48 0.50 -1.24 | -0.06 -0.06 -0.04 | 0.02 0.00 | 1.69 1.68", "Ga3 | 0.82 -0.47 -3.86 | 0.01 -0.01 0.12 | 0.03 0.00 | 1.70 1.68", "N8 | -0.77 0.45 -4.46 | 0.01 -0.01 0.00 | 0.02 0.01 | -1.67 -1.67", "N9 | 2.41 0.46 -4.48 | 0.00 0.00 0.00 | 0.01 0.00 | -1.69 -1.69"]}, "curves_in_HSE06": {"columns": "x | Q in u½Å | the cell's energy in eV above its own minimum, of Sc_Ga–v_Ga(0) | of Sc_Ga–v_Ga(-1). Brackets mark a point that the curve leaves out, as one charge's electrons are changing their state there or before it, and a dash one that wasn't obtained.", "points": ["-2.42 | -4.54 | 2.591 | –", "-1.77 | -3.32 | 1.396 | –", "-1.16 | -2.18 | 0.602 | (1.195)", "-0.58 | -1.09 | 0.149 | 0.679", "0.00 | 0.00 | 0.000 | 0.398", "0.25 | 0.47 | 0.026 | 0.250", "0.50 | 0.94 | 0.102 | 0.116", "0.75 | 1.41 | 0.220 | 0.030", "1.00 | 1.88 | 0.369 | 0.000", "1.54 | 2.90 | 0.771 | 0.147", "2.10 | 3.94 | (1.369) | 0.605", "2.66 | 5.00 | (2.260) | 1.402", "3.26 | 6.12 | – | 2.600"]}, "host_crystal": {"primitive_cell_Å": ["3.1839 0.0000 0.0000", "-1.5920 2.7574 0.0000", "0.0000 0.0000 5.1846"], "supercell_matrix": [[3, -1, 1], [-2, -3, 2], [1, -2, -2]], "nearest_image_Å": 12.6, "means_over_directions_in_r²SCAN": {"optical_permittivity": 5.43, "static_permittivity": 9.95, "mean_longitudinal_optical_phonon_meV": 91}, "masses_of_one_band_and_valley_in_HSE06": {"electron": {"density_of_states": 0.2, "harmonic_mean": 0.2}, "hole": {"density_of_states": 1.4, "harmonic_mean": 0.51}}}, "notes_on_the_results": {"notes_with_values_in_HSE06_unless_they_name_another_method": ["In the search for starts Sc_Ga–v_Ga(0) had another spin within 0.1 eV, so its spin is undecided.", "In HSE06 the level stops moving along the line before it reaches the conduction band. An excited state, which an extended curve may follow, or other motions could still take it there, so this doesn't show that electrons are captured slowly.", "In HSE06 the carrier moves to other atoms on the way to the conduction band, and the curves follow it. Its first orbital might still reach the band.", "In DD-r²SCAN the carrier moves to other atoms on the way to the valence band, and the curves follow it. Its first orbital might give a lower barrier."]}, "run_times": ["HSE06 relaxation and search for lower electronic states in our DFT code, 3 runs (155 atoms): 34 to 35 s each on one H200.", "HSE06 in our DFT code: both charges' relaxations, the points of both curves, and the searches for lower electronic states (155 atoms): 224 s on one H200.", "HSE06 relaxation of the perfect supercell, and band edges in the primitive cell, in our DFT code (156 atoms): 19 s on one H200.", "HSE06 electron–phonon couplings with the band edges in our DFT code (155 atoms): 141 s on one H200.", "DD-r²SCAN in our DFT code: both charges' relaxations, the points of both curves, and the searches for lower electronic states (155 atoms): 257 s on one H200.", "DD-r²SCAN relaxation of the perfect supercell, and band edges in the primitive cell, in our DFT code (156 atoms): 17 s on one H200.", "HISS in our DFT code: both charges' relaxations, the points of both curves, and the searches for lower electronic states (155 atoms): 248 s on one H200.", "HISS relaxation of the perfect supercell, and band edges in the primitive cell, in our DFT code (156 atoms): 28 s on one H200.", "r²SCAN in our DFT code: both charges' relaxations, the points of both curves, and the searches for lower electronic states (155 atoms): 893 s on 32 vCPUs (AMD EPYC).", "r²SCAN relaxation of the perfect supercell, and band edges in the primitive cell, in our DFT code (156 atoms): 12 s on one H200."]}